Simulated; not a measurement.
{"formula": "GdLu7O12", "space_group": "I2_12_12_1", "property": "Mössbauer parameters", "of": {"nucleus": "155Gd"}, "method": {"name": "r²SCAN", "program": "dft", "known_error": "In our tests its isomer shifts missed 17 measured ones by 0.02 mm/s on average, of a range of 0.7."}, "notes": ["The parameters are for atoms at rest. Velocities are for the γ ray of 86.5 keV. The coupling is eQVzz, for the ground level's tabulated quadrupole moment Q of +1270 mb (Stone, IAEA, INDC(NDS)-0833, 2021).", "The isomer shift is against a source in SmPd₃, from the density at the nucleus by a straight line that is fitted to the measured shifts of 17 sites. Thirteen of those sites are in closely related silicides, and none is in an oxide. In our tests on three metals, Vzz was 0.4 to 1.6 times the measured one.", "Spin–orbit coupling is left out, which can move the gradients at and beside Gd and Lu. In our tests it moved some heavy elements' by next to nothing, and Bi's in Bi₂Se₃ by over half.", "The gradients are those of the magnetic state, whose order, uneven filling of the orbitals or slight distortion can give a site a gradient or an asymmetry that the structure's symmetry forbids.", "The remaining notes are on the crystal's structure and ground state.", "The gap in r²SCAN is typically 20 to 30% too narrow, by our tests.", "r²SCAN can choose the wrong magnetic order, or give one to a crystal that really has none."], "caution": "The crystal's structure or ground state is in some doubt; see the notes after the results.", "structure": {"cell": {"a": 10.407, "b": 10.414, "c": 10.423}, "sites": [["Gd", "4c", 0, 0.25, 0.2182], ["Lu", "4a", 0.2847, 0, 0.25], ["Lu", "4a", 0.7811, 0, 0.25], ["Lu", "4b", 0.25, 0.2149, 0], ["Lu", "4b", 0.25, 0.7172, 0], ["Lu", "4c", 0, 0.25, 0.7169], ["Lu", "8d", 0.0015, 0.4995, 0.9973], ["O", "8d", 0.0971, 0.1419, 0.8695], ["O", "8d", 0.1006, 0.362, 0.3739], ["O", "8d", 0.1294, 0.4015, 0.6432], ["O", "8d", 0.1321, 0.0923, 0.1375], ["O", "8d", 0.1409, 0.1303, 0.5978], ["O", "8d", 0.1447, 0.3709, 0.0966]], "relaxed_in": "r²SCAN", "starting_structure": "a guess, made by putting other elements into another crystal's structure, and relaxing or resizing it with learned potentials"}, "values": {"sites": {"Gd": {"isomer_shift_mm_per_s": 0.46, "quadrupole_coupling_mm_per_s": -7.25, "Vzz_1e21_V_per_m2": -16.5, "asymmetry": 0.65, "Vzz_axis": "at 46° to its shortest bond (to O)"}}}, "ground_state": {"method": "r²SCAN", "program": "dft", "energy_above_hull_meV_per_atom": 5, "magnetic_order": "ferromagnetic", "kind_of_order_is_decided_in_this_method": false}, "notes_on_the_results": {"notes": ["No hyperfine field is given, since in our tests at Eu and Gd its contact part was 3 to 8 times the whole measured field.", "The remaining notes are on the crystal's structure and ground state.", "The magnetic order is undecided, since the lowest states are too close to rank with confidence."]}, "run_times": {"this_property": ["r²SCAN single point with electric field gradients (40 atoms, 72 k-points, spin-polarised): 3.2 min on 16 vCPUs (AMD EPYC)."]}}